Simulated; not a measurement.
{"formula": "PdSnTe", "space_group": "Pca2_1", "property": "plasma frequency and Fermi velocity", "method": {"name": "r²SCAN", "program": "The DFT code and BoltzTraP2 26.3.1", "known_error": "In our tests on 28 metals, its plasma frequencies missed the measured ones by 13% in the median and were mostly too high, most of all in the magnets Fe and FeSn, at 1.7 and 2.6 times the measured."}, "notes": ["BoltzTraP2 interpolated the bands from 340 irreducible k-points. The sums over the Fermi surface are at 300 K, without spin–orbit coupling. The plasma frequency is Drude's, unscreened. All electrons are taken to have one mean free path λ, which isn't calculated. Correlations that make electrons heavier are left out."], "structure": {"cell": {"a": 6.568, "b": 6.582, "c": 6.558}, "sites": [["Pd", "4a", 0.0048, 0.2461, 0], ["Sn", "4a", 0.1276, 0.1202, 0.3708], ["Te", "4a", 0.1281, 0.6293, 0.1264]], "relaxed_in": "r²SCAN", "starting_structure": "a calculated one from the Alexandria database"}, "values": {"plasma_frequency_eV": 1.61, "rms_fermi_velocity_1e5_m_per_s": 3.66, "resistivity_times_mean_free_path_1e-16_ohm_m2": 75.4, "lowest_plasma_frequency_eV": 1.45, "highest_plasma_frequency_eV": 1.72, "resistivity_times_mean_free_path_along_best_axis_1e-16_ohm_m2": 66.6, "resistivity_times_mean_free_path_along_worst_axis_1e-16_ohm_m2": 91.2}, "ground_state": {"method": "r²SCAN", "program": "dft", "energy_above_hull_meV_per_atom": 20, "magnetic_order": "none"}, "notes_on_the_results": {"notes": ["The plasma frequency is 1.72 eV along b, 1.64 along a and 1.45 along c, with a root mean square of 1.61. On their own k-mesh, these sums have 0.17 states per eV and atom at the Fermi level.", "The resistivity times λ is 66.6 × 10⁻¹⁶ Ω m² along b, 72.3 along a and 91.2 along c, with a harmonic mean of 75.4.", "The remaining notes are on the crystal's structure and ground state.", "The crystal lies 20 meV per atom above another structure of this formula, one from the Materials Project in space group Pbca."]}, "run_times": {"this_property": ["r²SCAN single point with band energies, 5 runs (12 atoms, 150 k-points): from 18 s (bands at 54 k-points) to 43 s (bands at 320 k-points) on 16 vCPUs, summing to 2.7 min.", "BoltzTraP2, band interpolation and Boltzmann transport, 3 runs (12 atoms): from 2 s (6 bands, 54 irreducible k-points) to 3 s (5 bands, 340 irreducible k-points) on 4 vCPUs (AMD EPYC), summing to 8 s.", "Together these used 43 vCPU-minutes."]}}